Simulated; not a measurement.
{"formula": "BaPbIn2Br6", "space_group": "R3", "property": "relaxed structure and formation energy", "method": {"name": "r²SCAN+rVV10", "program": "dft"}, "notes": ["A learned potential took the relaxation's first steps, and DFT finished it. No distortion of lower symmetry was looked for, except any that an order of spins or orbitals brings, so the crystal may be unstable against one.", "The values with spin–orbit coupling rest on a further run, with no atom moved. All the others leave it out. In our tests on four compounds of Pb, formation energies lay 0.12 eV per atom below measured enthalpies on average without the coupling, and 0.03 below with it.", "The hull is built from a list of measured and predicted phases of these elements, in the same method. Most of those were relaxed by a learned potential and then loosely by DFT, which in a few left the potential's cell as it was.", "Without spin–orbit coupling, which lowers free atoms of Tl, Pb, Bi and Po, the cohesive energy is too high.", "A label such as In1 counts that element's sites, in the structure's order.", "The formation energy is relative to bcc Ba, fcc Pb, fcc In and solid Br₂.", "Our list of phases has no other structure of this formula, so none was compared.", "Without spin–orbit coupling, the gap in r²SCAN+rVV10 of a halide of Tl or Pb is typically about 10% too narrow.", "With spin–orbit coupling a gap in r²SCAN+rVV10 is usually too narrow, so it needn't be nearer the real one than the gap without."], "caution": "Some of these results are doubtful; see the notes after them.", "values": {"formation_energy_eV_per_atom": -1.293, "energy_above_hull_meV_per_atom": 91, "cohesive_energy_eV_per_atom": 3.24, "band_gap_eV": 2.38, "gap_is_direct": true, "least_direct_gap_eV": 2.38, "density_g_per_cm3": 5.01, "volume_Å3_per_atom": 34.91, "magnetic_order": "none", "formation_energy_with_spin_orbit_eV_per_atom": -1.26, "band_gap_with_spin_orbit_eV": 2.09, "least_direct_gap_with_spin_orbit_eV": 2.11, "dimensions_of_bonding": 3, "is_polar": true, "nearest_neighbours_Å": {"Pb–Br": 2.99, "In–Br": 3.05, "Ba–Br": 3.2}, "neighbours": {"Ba": "6 Br (3 at 3.20 and 3 at 3.24 Å) and 1 In at 3.86 Å", "Pb": "6 Br (3 at 2.99 and 3 at 3.10 Å)", "In1": "6 Br (3 at 3.05 and 3 at 3.35 Å) and 1 Ba at 3.86 Å", "In2": "6 Br (3 at 3.14 and 3 at 3.37 Å)", "Br1": "1 Pb at 3.10 Å, 2 In at 3.14 and 3.35 Å and 1 Ba at 3.24 Å", "Br2": "1 Pb at 2.99 Å, 2 In at 3.05 and 3.37 Å and 1 Ba at 3.20 Å"}, "lowest_mixture_of_other_formulas": [{"formula": "Pb2InBr5", "space_group": "P2_1/c", "share_of_atoms": 0.4, "formation_energy_eV_per_atom": -0.985, "structure_is_by_analogy": true}, {"formula": "BaBr2", "space_group": "Pnma", "share_of_atoms": 0.3, "formation_energy_eV_per_atom": -2.556, "structure_is_from": "the Materials Project"}, {"formula": "InBr", "space_group": "Cmcm", "share_of_atoms": 0.3, "formation_energy_eV_per_atom": -0.741, "structure_is_from": "the Materials Project"}], "energy_above_that_mixture_meV_per_atom": 91}, "structure": {"cell": {"a": 8.561, "c": 16.501}, "sites": [["Ba", "3a", 0, 0, 0], ["Pb", "3a", 0, 0, 0.4863], ["In", "3a", 0, 0, 0.2341], ["In", "3a", 0, 0, 0.7345], ["Br", "9b", 0.0746, 0.6902, 0.5294], ["Br", "9b", 0.0847, 0.4048, 0.0295]], "relaxed_in": "r²SCAN+rVV10", "before_relaxation": {"source": "a calculated one from the Alexandria database", "space_group": "R3", "cell": {"a": 8.257, "c": 21.32}, "sites": [["Ba", "3a", 0, 0, 0], ["Pb", "3a", 0, 0, 0.4967], ["In", "3a", 0, 0, 0.2928], ["In", "3a", 0, 0, 0.7951], ["Br", "9b", 0.054, 0.7049, 0.5663], ["Br", "9b", 0.0624, 0.3736, 0.0691]]}}, "notes_on_the_results": {"notes": ["The crystal's relaxation moved far from the starting structure.", "Through its 6 Br, Ba shares a face with 1 In, edges with 3 In, and corners with 6 Pb and 3 In. Through its 6 Br, Pb shares a face with 1 In, edges with 3 In, and corners with 6 Ba and 3 In. Through its 6 Br, In1 shares a face with 1 Pb, edges with 3 Ba, and corners with 3 Pb and 6 In (In–Br–In 121 to 123°). Through its 6 Br, In2 shares a face with 1 Ba, edges with 3 Pb, and corners with 3 Ba and 6 In (In–Br–In 121 to 123°).", "No moments survive from a start with parallel spins.", "The band gap is direct, at the zone-boundary point k = (0, 0, 1.5). Here k is in the reciprocal axes of the conventional cell."], "on_the_method": {"known_error": "On compounds with a large volume per atom in our tests, it missed measured formation enthalpies by 0.06 eV per atom and volumes by 1.7% on average. Its competing phases and elements may have used any of our builds. Put on one zero, their energies agreed within 0.13 meV per atom in nine of ten, but about one magnetic run in fifty ended in another state."}}, "run_times": {"relaxation_and_ground_state": ["The learned potential PET-MAD, first guess at the structure, which DFT may not use (10 atoms): 9 s on 4 vCPUs (AMD EPYC).", "r²SCAN+rVV10 single point, 2 runs (10 atoms, 3×3×3 k-mesh): 7 s and 10 s (spin-polarised) on 4 vCPUs (Intel Xeon).", "r²SCAN+rVV10 relaxation, 2 runs (10 atoms, 3×3×3 k-mesh): 8 s (2 steps) and 29 s (12 steps) on 4 vCPUs (Intel Xeon).", "r²SCAN+rVV10 relaxation (10 atoms, 5×5×5 k-mesh, 2 steps): 16 s on 16 vCPUs (Intel Xeon).", "r²SCAN+rVV10 single point with band energies (10 atoms, 3×3×3 k-mesh, bands at 48 k-points): 10 s on 16 vCPUs (Intel Xeon).", "r²SCAN+rVV10 single point with band energies (10 atoms, 3×3×3 k-mesh, bands at 3 k-points): 7 s on 4 vCPUs (Intel Xeon).", "r²SCAN+rVV10+SOC single point with band energies, 2 runs (10 atoms, 3×3×3 k-mesh): 18 s (with a search for the band edges over many further k-points) and 36 s (bands at 7 k-points) on 16 vCPUs (Intel Xeon).", "Together these used 26 vCPU-minutes."]}}